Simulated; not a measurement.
{"formula": "Tl2HfSe3", "space_group": "P2_1/m", "property": "point defect", "of": {"defect": "interstitial Tl"}, "method": {"name": "HSE06 supercell at one k-point, with the atoms held where r²SCAN+rVV10 left them after a search in PBEsol, and corrected for its size", "program": "VASP 6.6.1, with our DFT code for the band gap and the permittivities, our DFT code for the step to the valence-band top, and pydefect 0.10.1 for the correction", "known_error": "This sort of defect wasn't checked systematically, but donors' levels deeper than 0.1 eV were 0.3 eV from measured ones on average, and anion vacancies' 0.5 eV. Any check of this hybrid's levels against measurement, here or in the notes, used r²SCAN's step from the supercell's highest filled level to the valence-band top. None was repeated with the hybrid's own step, which is used here. That step is calculated in our DFT code, and is taken to be the same in VASP."}, "notes": ["Charges from +1 to −3 were calculated, in a supercell of 48 atoms whose images lie 11.3 Å apart. There, at one mean-value k-point, away from Γ, VASP relaxed 13 defect structures with PBEsol, and then, with r²SCAN+rVV10, the best at each charge that the defect held. A relaxation stops, often at its first step in the second functional, once it is predicted to gain under 4 meV more in the first or 8 meV in the second, and that gain is counted. One that runs out of steps may have up to 50 meV left. The size correction (after Kumagai and Oba) uses a static permittivity of 21 to 29 by axis.", "Only its likeliest places were calculated, so a lower one may have been missed. Only the nearest neighbours are listed, so longer bonds may be left out.", "The remaining notes are on the crystal's structure and ground state.", "Without spin–orbit coupling, a narrow gap in r²SCAN+rVV10 of a compound of Sb, Te, Hg or Tl can be too wide as well as too narrow.", "With spin–orbit coupling a gap in r²SCAN+rVV10 is usually too narrow, so it needn't be nearer the real one than the gap without."], "caution": "Some of these results are doubtful; see the notes after them.", "values": {"host_band_gap_eV": 1.02, "stable_charges": [1, -1], "further_charges_may_be_stable": true, "transition_levels": [{"charges": "+1/-1", "above_valence_band_eV": 0.82, "below_conduction_band_eV": 0.2}]}, "structure": {"cell": {"a": 8.146, "b": 3.882, "c": 10.623, "beta": 97.39}, "sites": [["Tl", "2e", 0.0639, 0.25, 0.1587], ["Tl", "2e", 0.7504, 0.25, 0.5038], ["Hf", "2e", 0.4101, 0.25, 0.8345], ["Se", "2e", 0.1307, 0.25, 0.69], ["Se", "2e", 0.4526, 0.25, 0.2891], ["Se", "2e", 0.6913, 0.25, 0.0139]], "relaxed_in": "r²SCAN+rVV10", "starting_structure": "a measured one from the Crystallography Open Database"}, "ground_state": {"method": "r²SCAN+rVV10", "program": "our DFT code", "energy_above_hull_meV_per_atom": 0, "magnetic_order": "none"}, "notes_on_the_results": {"notes": ["VASP then ran HSE06 on four of the defect's structures and on the perfect cell, with the atoms held. Those are the states that were stable in r²SCAN or might become so, and the hybrid hasn't tested any other charge. The valence-band top is the perfect cell's highest level, moved by HSE06's own step from its k-point to the true top, and the gap of 1.0 eV is HSE06's by our DFT code. These values leave out spin–orbit coupling, which narrows the ground state's gap by 0.13 eV. The step from the perfect cell's highest filled level to the valence-band top is 0.38 eV, by two HSE06 runs in our DFT code on r²SCAN+rVV10's structures: the perfect supercell at its one k-point, and the crystal's own cell on a k-mesh. Having only one k-point shifts that level, usually downwards through the exact exchange, and counting the step from it cancels that error.", "As the Fermi level rises through the gap, the defect's charge goes from +1 to −1. (+1/−1) lies 0.82 eV above the valence-band top and 0.20 eV below the conduction-band bottom. It takes more than one electron at once, but there the charge 0 lies 0.02 eV higher, so near that a negative U isn't shown.", "Counting from the valence-band top, the study from r²SCAN+rVV10's energies, in the same gap, has (+1/−1) at 0.77 eV. Not all of that study's levels are settled.", "At a charge of +1, it has 4 Se at 2.91 to 3.26 Å and 4 Tl at 3.02 to 3.51 Å, and 2 Tl atoms have moved 0.6 to 0.7 Å away from it. At a charge of −1, it has 2 Se at 2.96 to 2.99 Å and 4 Tl at 3.04 to 3.26 Å, and 2 Tl atoms have moved 1.2 to 1.3 Å away from it."]}, "run_times": {"this_property": ["Our DFT code, r²SCAN single point, 2 runs (12 atoms): 16 s (30 k-points) and 35 s (120 k-points) on 4 vCPUs (AMD EPYC).", "Our DFT code, r²SCAN single point with band energies (12 atoms, 72 k-points, bands at 137 k-points): 18 s on 16 vCPUs (AMD EPYC).", "Our DFT code, r²SCAN single point with band energies (12 atoms, 72 k-points, bands at 28 k-points): 30 s on 4 vCPUs (AMD EPYC).", "Our DFT code, HSE06 single point with band energies (12 atoms, 48 k-points, bands at 1 k-point): 3.3 min on 16 vCPUs (AMD EPYC).", "Our DFT code, r²SCAN single point with band energies (12 atoms, 70 k-points, bands at 4 k-points): 19 s on 4 vCPUs (AMD EPYC).", "Our DFT code, r²SCAN DFPT Γ-point phonons, permittivity and Born charges with their ground state (12 atoms, 72 k-points, 270-point k-mesh for the density and further k-points of its own for the field's response): 11 s on one H100 GPU.", "pydefect, finite-size charge corrections, 19 runs: 2 to 3 s each on 4 vCPUs, summing to 39 s.", "Our DFT code, HSE06 single point of the perfect supercell for the step to the valence-band top (48 atoms, 1 k-point): 13 s on 16 vCPUs (Intel Xeon).", "Our DFT code, HSE06 single point with band edges for the step to the valence-band top (12 atoms, 63 k-points): 18 s on 16 vCPUs (Intel Xeon).", "Its runs, timed or not, include those on the perfect crystal, and the semilocal search for the defect's structures."]}}